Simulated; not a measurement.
{"formula": "NdMg5Ni", "space_group": "Cmcm", "property": "optical response and colour of a metal", "method": {"name": "r²SCAN", "program": "our DFT code", "known_error": "In our tests on 21 metals, its reflectance near 633 nm missed the measured one by 4 percentage points in the median, but by 19 to 28 in copper, TiN and AuAl₂, and in an earlier test by 38 in VN."}, "notes": ["The spectrum is that of independent particles, without local fields or spin–orbit coupling. The free electrons' damping isn't calculated, but taken as 0.1 eV. The transitions between bands are smeared by 0.1 eV, and their lifetimes, which would smooth peaks and dips, are left out.", "A reflectance is a flat surface's at normal incidence, and the colour is that of its mirror reflection in daylight. They and ε are means over polarisations. The film is free-standing and has that mean ε, and the sunlight is AM1.5G. The sphere is far smaller than the wavelength, and a value for a range is a mean over photon energy.", "The 4f electrons of Nd are held in the core, so every transition from or to them is missing.", "The lowest plasmon is taken as the first energy at which ε₁ rises through zero with an ε₂ under 2, or under 5 if that zero is sharp. The strongest peak of energy loss can lie far higher. Over 8 eV ε₁ often grazes zero, so the plasmon can be many eV wide, and another zero could have counted. Its energy hasn't been tested against measurement.", "The remaining notes are on the crystal's structure and ground state.", "Nd is calculated as trivalent, with its 4f electrons held in the core, so their moment and levels are left out. Its PAW file is pslibrary's, regenerated with an added f projector that was set by agreement with VASP."], "structure": {"cell": {"a": 4.529, "b": 9.937, "c": 13.605}, "sites": [["Nd", "4c", 0, 0.1106, 0.25], ["Mg", "4a", 0, 0, 0], ["Mg", "8f", 0, 0.2905, 0.5762], ["Mg", "8f", 0, 0.4043, 0.1407], ["Ni", "4c", 0, 0.83, 0.25]], "relaxed_in": "r²SCAN", "starting_structure": "a measured one from the Crystallography Open Database"}, "values": {"unscreened_plasma_energy_of_free_electrons_eV": 3.46, "least_unscreened_plasma_energy_over_polarisations_eV": 2.42, "polarisation_of_plasmon_and_onset": "along a", "lowest_plasmon_eV": 11.75, "interband_onset_eV": null, "reflectance_percent": {"450 nm": 67, "550 nm": 67, "633 nm": 67, "650 nm": 67}, "permittivity_at_633_nm": {"ε1": -12, "ε2": 22}, "interband_ε2": {"0.5 eV": 96, "0.75 eV": 74, "1 eV": 50, "1.25 eV": 42, "1.5 eV": 32, "2 eV": 21, "3 eV": 9.8, "5 eV": 2.8}, "plasmonic_quality_−ε1/ε2_at_633_nm": 0.55, "colour_CIELAB": {"L*": 85, "a*": 0, "b*": 0, "C*": 0}, "sunlight_absorbed_by_an_opaque_piece_percent": 30, "daylight_through_a_10_nm_film_percent": 21, "width_of_hyperbolic_range_eV": 0.0, "absorption_of_a_small_sphere_in_water_um2_per_um3": {"400 to 700 nm": 15, "700 to 1350 nm": 3.8}, "mean_interband_ε2_from_800_to_2500_nm": 57}, "ground_state": {"method": "r²SCAN", "program": "our DFT code", "energy_above_hull_meV_per_atom": 7, "magnetic_order_without_4f_moments": "none"}, "notes_on_the_results": {"notes": ["The free electrons' plasma energy is 3.46 eV (4.7 along a, 2.4 along b and 2.8 along c). The plasmon is given for light polarised along a, where the crystal conducts best. With the transitions between bands, the lowest plasmon lies at 11.75 eV, where that polarisation's ε₁ rises through zero and ε₂, with the free electrons' part, is 0.28.", "For light polarised along a, the ε₂ of the transitions between bands is already over 1 at 0.3 eV, the lowest energy that is looked at, so no onset is given. A clear window, in which it stays under 1 just above the plasmon, is looked for only where the plasmon lies under 5 eV.", "At 633 nm, depending on the polarisation, it reflects 66% along a, 70% along b and 66% along c, a contrast of 5 points by the unrounded values.", "The absorption of a small sphere of it in water has no strong, clear peak between 0.5 and 5 eV, but rises to 176 μm² per μm³ by 5 eV. The sphere's plasmon needs ε₁ near −3.5 and a small ε₂.", "From 0.3 eV, the lowest energy that is looked at, to 0.68 eV, ε₁ is negative for one polarisation and positive for another. But to count as hyperbolic it has to be larger in size than ε₂ in both, and no such range is 0.05 eV wide. Within that stretch it comes nearest at 0.38 eV, where ε is −101 + 118i along a, 66 + 113i along b and −1.8 + 94i along c."]}, "run_times": {"this_property": ["Our DFT code, r²SCAN single point with independent-particle optics (14 atoms, 240 k-points, 107 empty bands): 11 min on 16 vCPUs (AMD EPYC)."]}}